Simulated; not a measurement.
{"formula": "C21H13CdNO4", "space_group": "P-1", "property": "refractive index and optical absorption", "method": {"name": "r²SCAN+rVV10 by independent particles, moved to HSE06's gap, without excitons, local fields, phonons or spin–orbit coupling", "program": "dft", "known_error": "In our tests on 54 crystals with direct gaps over 1.2 eV, it missed the refractive index measured below the gap by 3% on average, while Abbe numbers were about a quarter too high, and absorption near the edge was often only half the measured."}, "notes": ["Local fields, which are strong in a molecule or a molecular ion, would lower the index most along its bonds, and can halve the birefringence, though they hardly changed a carbonate's.", "The onsets share the error of HSE06's gap. In our tests on 150 semiconductors to which it gave 1 to 4 eV, HSE06 missed the measured gap by 0.3 eV on average, and was up to about 1 eV too narrow in ionic ones.", "The remaining notes are on the crystal's structure and ground state.", "The gap in r²SCAN+rVV10 is typically 20 to 30% too narrow, by our tests."], "values": {"refractive_index_at_long_wavelengths": 1.89, "electronic_permittivity": 3.57, "refractive_index_at_589_nm": 1.98, "refractive_index_at_589_nm_by_polarisation": {"at 41° from a": 1.7, "at 27° from b": 1.89, "at 50° from a": 2.31}, "birefringence_at_long_wavelengths": 0.503, "birefringence_at_589_nm": 0.607, "abbe_number": 12, "onset_of_direct_absorption_at_1_per_μm_eV": 3.59, "onset_above_band_gap_eV": 0.04, "onset_of_direct_absorption_at_10_per_μm_eV": 3.67, "direct_absorption_at_589_nm_per_μm": 0, "efficiency_of_an_ideal_solar_cell_0.5_μm_thick_by_direct_absorption_percent": 0.9}, "structure": {"cell": {"a": 7.675, "b": 10.469, "c": 11.573, "alpha": 111.43, "beta": 94.89, "gamma": 106.32}, "sites": [["N", "2i", 0.1622, 0.3448, 0.1148], ["H", "2i", 0.0319, 0.327, 0.3797], ["H", "2i", 0.0654, 0.4766, 0.2534], ["H", "2i", 0.1093, 0.0973, 0.2994], ["H", "2i", 0.1701, 0.2544, 0.718], ["H", "2i", 0.209, 0.9236, 0.1279], ["H", "2i", 0.2861, 0.2551, 0.9052], ["H", "2i", 0.317, 0.8608, 0.9281], ["H", "2i", 0.3002, 0.7251, 0.7247], ["H", "2i", 0.3776, 0.1502, 0.5907], ["H", "2i", 0.3605, 0.0296, 0.8175], ["H", "2i", 0.3636, 0.7241, 0.517], ["H", "2i", 0.4176, 0.9618, 0.3989], ["H", "2i", 0.4781, 0.6183, 0.3228], ["Cd", "2i", 0.2576, 0.5198, 0.0392], ["C", "2i", 0.0509, 0.1654, 0.6512], ["C", "2i", 0.0786, 0.0581, 0.5446], ["C", "2i", 0.079, 0.2915, 0.2914], ["C", "2i", 0.0998, 0.3773, 0.221], ["C", "2i", 0.1224, 0.1662, 0.2476], ["C", "2i", 0.126, 0.8418, 0.33], ["C", "2i", 0.1586, 0.7267, 0.2201], ["C", "2i", 0.1841, 0.1254, 0.1325], ["C", "2i", 0.2039, 0.2193, 0.0676], ["C", "2i", 0.2263, 0.9959, 0.0793], ["C", "2i", 0.2584, 0.0627, 0.5225], ["C", "2i", 0.281, 0.9579, 0.4177], ["C", "2i", 0.2683, 0.1823, 0.9534], ["C", "2i", 0.2868, 0.9613, 0.9673], ["C", "2i", 0.309, 0.0559, 0.9047], ["C", "2i", 0.3678, 0.5508, 0.8345], ["C", "2i", 0.3615, 0.6497, 0.6665], ["C", "2i", 0.3968, 0.6489, 0.5522], ["C", "2i", 0.4067, 0.5516, 0.7113], ["C", "2i", 0.4778, 0.5499, 0.4777], ["C", "2i", 0.4853, 0.4542, 0.6403], ["O", "2i", 0.0245, 0.6323, 0.1317], ["O", "2i", 0.2824, 0.6302, 0.8955], ["O", "2i", 0.324, 0.7265, 0.2213], ["O", "2i", 0.4181, 0.4647, 0.8739]], "relaxed_in": "r²SCAN+rVV10", "starting_structure": "a measured one from the Crystallography Open Database"}, "ground_state": {"method": "r²SCAN+rVV10", "program": "dft", "energy_above_hull_meV_per_atom": 168, "magnetic_order": "none"}, "notes_on_the_results": {"notes": ["Every transition is moved up by 0.66 eV, which makes the least direct gap 3.59 eV, as in HSE06. The band gap in HSE06 is 3.54 eV, and without phonons nothing is absorbed between the two.", "The transition across r²SCAN+rVV10's least direct gap, at Γ, is weak: its Kane energy 2|p|²/m is 0.35 eV, as a mean over polarisations. The first transition at that point whose mean Kane energy is 1 eV or more lies 0.51 eV higher. But absorption is strong just above that gap, so the transition across the least direct gap doesn't describe the edge.", "Some polarisation reaches 1 per μm at 3.59 eV, and at 3.77 eV all of them do, a spread of 0.18 eV. The first polarisation lies at 33° from a and the last at 20° from c, 90° apart.", "Up to 11 eV, the mean ε₂, smoothed by 0.1 eV, has peaks of 3.3 at 4.0 eV, 8.3 at 4.7 eV and 2.0 at 7.9 eV."]}, "run_times": {"this_property": ["HSE06 single point with band energies (80 atoms, 12 k-points, bands at 7 k-points): 50 s on 32 vCPUs (AMD EPYC).", "r²SCAN+rVV10 single point with independent-particle optics (80 atoms, 36 k-points, 341 bands, k·p interpolation between the k-points): 2.0 min on 16 vCPUs (AMD EPYC).", "r²SCAN+rVV10 single point with independent-particle optics (80 atoms, 36 k-points, 1 k-point for the optics, 112 empty bands): 62 s on 16 vCPUs (AMD EPYC).", "Together these used 75 vCPU-minutes."]}}